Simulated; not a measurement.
{"series": "Hyperfine couplings: single H atoms in oxygen vacancies in amorphous InGaZnO₄ (cooled at 270 K/ps)", "what_changes": "the site", "about": "These values are gathered from the members' own records, and the series may have further members that aren't given here. A pair of members is compared in the methods that have both. The methods disagree on it if two put it in opposite orders, each by more than any stated margin, and it's otherwise too close to tell if one is within that margin. Signs are counted likewise. A percentage is null where the mean size is within the margin. Agreement between methods doesn't show that they're right.", "quantities": [{"quantity": "the standard deviation of the whole ESR pattern at charge 0 (with one electron trapped on metals), in mT", "methods_and_checks": ["Plane-wave PAW DFT in VASP 6.6.1, with the potentials In_d, Ga_d_GW, Zn, O and H, at 450 eV, in a periodic amorphous cell of about 72 metal atoms, made self-consistent at the one k-point (¼, ¼, ¼). Each run begins with a rough one in PBEsol, which in a charged cell gives a BRMIX warning, as it starts from neutral atoms. Every run is a single point at a structure that r²SCAN relaxed in our DFT code, in a cell that a learned potential had quenched. A defect's structure is a minimum from a search about one site. It needn't be the lowest there, nor its charge the stable one. The cell has one defect for about 100 O, and a uniform background cancels any charge. Its O are matched to the perfect film's by the least movement, which also names any vacant site, and a distance from the defect is from the nearest of that site and its H. r²SCAN and LAK are meta-GGAs, and HSE06 is a screened hybrid. A hyperfine coupling, as ESR or ENDOR sees it, is between the cell's one unpaired electron and a nucleus, with the atoms at rest, scalar relativity and no spin–orbit coupling. It has an isotropic (Fermi contact) part and a dipolar one, and its principal values include both. The core's polarisation is included for O, and left out for the metals. The nuclear g-factors are 5.586 for ¹H, −0.758 for ¹⁷O, 1.231 for ¹¹⁵In, 1.344 for ⁶⁹Ga and 0.350 for ⁶⁷Zn, from PySCF's table. An atom's spin is that within its own sphere, so the atoms' spins add up to less than one, and H's small sphere holds only about 37% of a neutral H atom's. The spread is the share of the atoms over which the spin lies, by the participation ratio of their spins' sizes. The pattern's standard deviation is that in field of all the ESR lines together, resolved splittings included, from the couplings of all the cell's In, Ga and H, taken as those isotopes, over all directions, at a g of 2 and in a much greater field. It isn't one line's width, and where one nucleus gives most of it, ESR may see separate lines. In, Ga and Zn count as bonded to O within 2.65, 2.35 and 2.5 Å, and to H within 2.45, 2.2 and 2.25, and H to O within 1.3. Such a form is almost never the stable one, and many sites have none. Of about 2,100, 99% lay over the mean of the two neighbouring charges in HSE06, and a neutral H atom by 1.7 to 3.2 eV. In eight small radicals in r²SCAN, each element's largest principal values were on average within 3% of those of PySCF with all electrons. In another, whose spin lies in a p orbital of O, r²SCAN's isotropic part there was 50% too large, and HSE06's 4%. At a Zn with spin in its d shell, the core's term that is left out can exceed the isotropic coupling. In six defects' cells in r²SCAN, four k-points moved the largest isotropic coupling by at most 3%, though in three the gap closed, so a larger cell, which wasn't tried, might not hold the electron so. LAK's and HSE06's values are at r²SCAN's structure, and would differ at their own. No second code has repeated a film. Against the largest principal values at ten nuclei, of interstitial Zn in ZnSe, H in CaF₂, muonium in MgO and the radicals ZnH, GaO and InO, HSE06's median miss was 5%, with eight within 30%, which passes our bars of 15% and three quarters. r²SCAN's was 5%, and LAK's 6%. But the only Ga and In among them, in GaO and InO, were 46 and 68% too small in HSE06, 30 and 44% in r²SCAN, and 10 and 12% in LAK. We found no measured coupling of a vacancy, or in a film."], "members": [{"member": "cell 1, site 118", "note": "Its form lies over another that a wider search found at its site.", "r²SCAN": 477.3, "LAK": 491.0, "HSE06": 503.4}, {"member": "cell 1, site 88", "note": "Its form is a separate and much higher structure. Its form relaxes to another structure in HSE06.", "r²SCAN": 307.5, "LAK": 318.4, "HSE06": 324.7}, {"member": "cell 2, site 133", "note": "Its form is shallow in r²SCAN, and may ionise in a larger cell."}, {"member": "cell 2, site 146", "r²SCAN": 638.2, "LAK": 680.1, "HSE06": 663.7}, {"member": "cell 2, site 153"}, {"member": "cell 3, site 101"}, {"member": "cell 3, site 121", "r²SCAN": 461.2, "LAK": 477.9, "HSE06": 482.4}, {"member": "cell 4, site 121"}, {"member": "cell 4, site 79", "note": "Its form is shallow in r²SCAN, and may ionise in a larger cell.", "r²SCAN": 195.5, "LAK": 189.5, "HSE06": 215.5}, {"member": "cell 4, site 84", "note": "Its form is shallow in r²SCAN, and may ionise in a larger cell. Its form lies over another that a wider search found at its site.", "r²SCAN": 346.0, "LAK": 353.7, "HSE06": 373.0}, {"member": "cell 4, site 84, from a later search", "note": "Its form is shallow in r²SCAN, and may ionise in a larger cell. Its form lies over another that a wider search found at its site.", "r²SCAN": 70.1, "LAK": 74.3, "HSE06": 73.3}, {"member": "cell 5, site 122", "r²SCAN": 382.4, "LAK": 386.9, "HSE06": 413.6}, {"member": "cell 5, site 145", "note": "Its form is shallow in r²SCAN, and may ionise in a larger cell.", "r²SCAN": 613.4, "LAK": 634.1, "HSE06": 649.8}, {"member": "cell 6, site 118", "note": "Its form is shallow in r²SCAN, and may ionise in a larger cell.", "r²SCAN": 165.9, "LAK": 175.4, "HSE06": 170.4}, {"member": "cell 6, site 80", "note": "Its form lies over another that a wider search found at its site.", "r²SCAN": 437.0, "LAK": 445.9, "HSE06": 454.4}, {"member": "cell 6, site 80, from a later search", "note": "Its form is shallow in r²SCAN, and may ionise in a larger cell.", "r²SCAN": 639.4, "HSE06": 704.5}, {"member": "cell 7, site 145", "note": "Its form is shallow in r²SCAN, and may ionise in a larger cell.", "r²SCAN": 701.2, "LAK": 724.0, "HSE06": 755.6}, {"member": "cell 8, site 125", "note": "Its form relaxes to another structure in HSE06.", "r²SCAN": 548.8, "LAK": 577.0, "HSE06": 563.4}, {"member": "cell 8, site 156", "note": "Its form is shallow in r²SCAN, and may ionise in a larger cell. Its form lies over another that a wider search found at its site. Its form relaxes to another structure in HSE06.", "r²SCAN": 584.8, "LAK": 613.6, "HSE06": 636.9}, {"member": "cell 8, site 156, from a later search", "note": "Its form is shallow in r²SCAN, and may ionise in a larger cell. Its form lies over another that a wider search found at its site.", "r²SCAN": 682.2, "LAK": 722.2, "HSE06": 758.6}]}, {"quantity": "¹H's isotropic coupling at an H that isn't a hydroxyl's at charge 0 (with one electron trapped on metals), in MHz", "methods_and_checks": ["Plane-wave PAW DFT in VASP 6.6.1, with the potentials In_d, Ga_d_GW, Zn, O and H, at 450 eV, in a periodic amorphous cell of about 72 metal atoms, made self-consistent at the one k-point (¼, ¼, ¼). Each run begins with a rough one in PBEsol, which in a charged cell gives a BRMIX warning, as it starts from neutral atoms. Every run is a single point at a structure that r²SCAN relaxed in our DFT code, in a cell that a learned potential had quenched. A defect's structure is a minimum from a search about one site. It needn't be the lowest there, nor its charge the stable one. The cell has one defect for about 100 O, and a uniform background cancels any charge. Its O are matched to the perfect film's by the least movement, which also names any vacant site, and a distance from the defect is from the nearest of that site and its H. r²SCAN and LAK are meta-GGAs, and HSE06 is a screened hybrid. A hyperfine coupling, as ESR or ENDOR sees it, is between the cell's one unpaired electron and a nucleus, with the atoms at rest, scalar relativity and no spin–orbit coupling. It has an isotropic (Fermi contact) part and a dipolar one, and its principal values include both. The core's polarisation is included for O, and left out for the metals. The nuclear g-factors are 5.586 for ¹H, −0.758 for ¹⁷O, 1.231 for ¹¹⁵In, 1.344 for ⁶⁹Ga and 0.350 for ⁶⁷Zn, from PySCF's table. An atom's spin is that within its own sphere, so the atoms' spins add up to less than one, and H's small sphere holds only about 37% of a neutral H atom's. The spread is the share of the atoms over which the spin lies, by the participation ratio of their spins' sizes. The pattern's standard deviation is that in field of all the ESR lines together, resolved splittings included, from the couplings of all the cell's In, Ga and H, taken as those isotopes, over all directions, at a g of 2 and in a much greater field. It isn't one line's width, and where one nucleus gives most of it, ESR may see separate lines. In, Ga and Zn count as bonded to O within 2.65, 2.35 and 2.5 Å, and to H within 2.45, 2.2 and 2.25, and H to O within 1.3. Such a form is almost never the stable one, and many sites have none. Of about 2,100, 99% lay over the mean of the two neighbouring charges in HSE06, and a neutral H atom by 1.7 to 3.2 eV. In eight small radicals in r²SCAN, each element's largest principal values were on average within 3% of those of PySCF with all electrons. In another, whose spin lies in a p orbital of O, r²SCAN's isotropic part there was 50% too large, and HSE06's 4%. At a Zn with spin in its d shell, the core's term that is left out can exceed the isotropic coupling. In six defects' cells in r²SCAN, four k-points moved the largest isotropic coupling by at most 3%, though in three the gap closed, so a larger cell, which wasn't tried, might not hold the electron so. LAK's and HSE06's values are at r²SCAN's structure, and would differ at their own. No second code has repeated a film. Against the largest principal values at ten nuclei, of interstitial Zn in ZnSe, H in CaF₂, muonium in MgO and the radicals ZnH, GaO and InO, HSE06's median miss was 5%, with eight within 30%, which passes our bars of 15% and three quarters. r²SCAN's was 5%, and LAK's 6%. But the only Ga and In among them, in GaO and InO, were 46 and 68% too small in HSE06, 30 and 44% in r²SCAN, and 10 and 12% in LAK. We found no measured coupling of a vacancy, or in a film."], "members": [{"note": "Its form lies over another that a wider search found at its site.", "r²SCAN": 8.0, "LAK": 7.0, "HSE06": 6.0}, {"r²SCAN": 4.0, "LAK": 4.0, "HSE06": 3.0}, {"note": "Its form is a separate and much higher structure. Its form relaxes to another structure in HSE06.", "r²SCAN": 184.0, "LAK": 159.0, "HSE06": 173.0}, {"note": "Its form is shallow in r²SCAN, and may ionise in a larger cell."}, {"r²SCAN": 5.0, "LAK": 5.0, "HSE06": 5.0}, {"LAK": 25.0, "HSE06": 23.0}, {"LAK": 9.0, "HSE06": 7.0}, {"note": "Its form is shallow in r²SCAN, and may ionise in a larger cell.", "r²SCAN": 138.0, "LAK": 125.0, "HSE06": 131.0}, {"note": "Its form is shallow in r²SCAN, and may ionise in a larger cell. Its form lies over another that a wider search found at its site.", "LAK": 12.0}, {"note": "Its form is shallow in r²SCAN, and may ionise in a larger cell. Its form lies over another that a wider search found at its site.", "r²SCAN": 218.0, "LAK": 205.0, "HSE06": 205.0}, {"r²SCAN": 3.0, "LAK": 2.0, "HSE06": 3.0}, {"note": "Its form is shallow in r²SCAN, and may ionise in a larger cell.", "r²SCAN": 32.0}, {"note": "Its form is shallow in r²SCAN, and may ionise in a larger cell.", "r²SCAN": 53.0, "LAK": 55.0, "HSE06": 44.0}, {"note": "Its form lies over another that a wider search found at its site.", "r²SCAN": 65.0, "LAK": 59.0, "HSE06": 59.0}, {"note": "Its form is shallow in r²SCAN, and may ionise in a larger cell.", "r²SCAN": 14.0, "LAK": 13.0}, {"note": "Its form is shallow in r²SCAN, and may ionise in a larger cell.", "r²SCAN": 54.0, "LAK": 57.0, "HSE06": 45.0}, {"note": "Its form relaxes to another structure in HSE06.", "r²SCAN": 28.0, "LAK": 30.0, "HSE06": 23.0}, {"note": "Its form is shallow in r²SCAN, and may ionise in a larger cell. Its form lies over another that a wider search found at its site. Its form relaxes to another structure in HSE06.", "LAK": 9.0, "HSE06": 8.0}, {"note": "Its form is shallow in r²SCAN, and may ionise in a larger cell. Its form lies over another that a wider search found at its site.", "LAK": 8.0, "HSE06": 7.0}]}, {"quantity": "¹¹⁵In's isotropic coupling at the metal with the most spin at charge 0 (with one electron trapped on metals), in MHz", "methods_and_checks": ["Plane-wave PAW DFT in VASP 6.6.1, with the potentials In_d, Ga_d_GW, Zn, O and H, at 450 eV, in a periodic amorphous cell of about 72 metal atoms, made self-consistent at the one k-point (¼, ¼, ¼). Each run begins with a rough one in PBEsol, which in a charged cell gives a BRMIX warning, as it starts from neutral atoms. Every run is a single point at a structure that r²SCAN relaxed in our DFT code, in a cell that a learned potential had quenched. A defect's structure is a minimum from a search about one site. It needn't be the lowest there, nor its charge the stable one. The cell has one defect for about 100 O, and a uniform background cancels any charge. Its O are matched to the perfect film's by the least movement, which also names any vacant site, and a distance from the defect is from the nearest of that site and its H. r²SCAN and LAK are meta-GGAs, and HSE06 is a screened hybrid. A hyperfine coupling, as ESR or ENDOR sees it, is between the cell's one unpaired electron and a nucleus, with the atoms at rest, scalar relativity and no spin–orbit coupling. It has an isotropic (Fermi contact) part and a dipolar one, and its principal values include both. The core's polarisation is included for O, and left out for the metals. The nuclear g-factors are 5.586 for ¹H, −0.758 for ¹⁷O, 1.231 for ¹¹⁵In, 1.344 for ⁶⁹Ga and 0.350 for ⁶⁷Zn, from PySCF's table. An atom's spin is that within its own sphere, so the atoms' spins add up to less than one, and H's small sphere holds only about 37% of a neutral H atom's. The spread is the share of the atoms over which the spin lies, by the participation ratio of their spins' sizes. The pattern's standard deviation is that in field of all the ESR lines together, resolved splittings included, from the couplings of all the cell's In, Ga and H, taken as those isotopes, over all directions, at a g of 2 and in a much greater field. It isn't one line's width, and where one nucleus gives most of it, ESR may see separate lines. In, Ga and Zn count as bonded to O within 2.65, 2.35 and 2.5 Å, and to H within 2.45, 2.2 and 2.25, and H to O within 1.3. Such a form is almost never the stable one, and many sites have none. Of about 2,100, 99% lay over the mean of the two neighbouring charges in HSE06, and a neutral H atom by 1.7 to 3.2 eV. In eight small radicals in r²SCAN, each element's largest principal values were on average within 3% of those of PySCF with all electrons. In another, whose spin lies in a p orbital of O, r²SCAN's isotropic part there was 50% too large, and HSE06's 4%. At a Zn with spin in its d shell, the core's term that is left out can exceed the isotropic coupling. In six defects' cells in r²SCAN, four k-points moved the largest isotropic coupling by at most 3%, though in three the gap closed, so a larger cell, which wasn't tried, might not hold the electron so. LAK's and HSE06's values are at r²SCAN's structure, and would differ at their own. No second code has repeated a film. Against the largest principal values at ten nuclei, of interstitial Zn in ZnSe, H in CaF₂, muonium in MgO and the radicals ZnH, GaO and InO, HSE06's median miss was 5%, with eight within 30%, which passes our bars of 15% and three quarters. r²SCAN's was 5%, and LAK's 6%. But the only Ga and In among them, in GaO and InO, were 46 and 68% too small in HSE06, 30 and 44% in r²SCAN, and 10 and 12% in LAK. We found no measured coupling of a vacancy, or in a film."], "members": [{"note": "Its form lies over another that a wider search found at its site.", "r²SCAN": 4641.0, "LAK": 4777.0, "HSE06": 4895.0}, {"member": "cell 1, site 88, In 6 (3 O and 1 H)", "note": "Its form is a separate and much higher structure. Its form relaxes to another structure in HSE06.", "r²SCAN": 2884.0, "LAK": 3001.0, "HSE06": 3045.0}, {"member": "cell 2, site 146, In 21 (3 O)", "r²SCAN": 6217.0, "LAK": 6626.0, "HSE06": 6466.0}, {"r²SCAN": 4487.0, "LAK": 4651.0, "HSE06": 4689.0}, {"member": "cell 4, site 84, In 14 (5 O)", "note": "Its form is shallow in r²SCAN, and may ionise in a larger cell. Its form lies over another that a wider search found at its site.", "r²SCAN": 3117.0, "LAK": 3195.0, "HSE06": 3361.0}, {"member": "cell 5, site 122, In 20 (4 O)", "r²SCAN": 3724.0, "LAK": 3767.0, "HSE06": 4028.0}, {"member": "cell 5, site 145, In 6 (4 O)", "note": "Its form is shallow in r²SCAN, and may ionise in a larger cell.", "r²SCAN": 5975.0, "LAK": 6178.0, "HSE06": 6331.0}, {"member": "cell 6, site 80, In 2 (3 O and 1 H)", "note": "Its form lies over another that a wider search found at its site.", "r²SCAN": 4224.0, "LAK": 4319.0, "HSE06": 4392.0}, {"member": "cell 6, site 80, from a later search, In 18 (4 O)", "note": "Its form is shallow in r²SCAN, and may ionise in a larger cell.", "r²SCAN": 6210.0, "LAK": 6623.0, "HSE06": 6850.0}, {"member": "cell 7, site 145, In 9 (5 O)", "note": "Its form is shallow in r²SCAN, and may ionise in a larger cell.", "r²SCAN": 6828.0, "LAK": 7052.0, "HSE06": 7361.0}, {"member": "cell 8, site 125, In 20 (3 O)", "note": "Its form relaxes to another structure in HSE06.", "r²SCAN": 5340.0, "LAK": 5618.0, "HSE06": 5482.0}, {"member": "cell 8, site 156, In 6 (4 O)", "note": "Its form is shallow in r²SCAN, and may ionise in a larger cell. Its form lies over another that a wider search found at its site. Its form relaxes to another structure in HSE06.", "r²SCAN": 5696.0, "LAK": 5977.0, "HSE06": 6205.0}, {"member": "cell 8, site 156, from a later search, In 6 (4 O)", "note": "Its form is shallow in r²SCAN, and may ionise in a larger cell. Its form lies over another that a wider search found at its site.", "r²SCAN": 6646.0, "LAK": 7036.0, "HSE06": 7392.0}]}, {"quantity": "⁶⁹Ga's isotropic coupling at the metal with the most spin at charge 0 (with one electron trapped on metals), in MHz", "methods_and_checks": ["Plane-wave PAW DFT in VASP 6.6.1, with the potentials In_d, Ga_d_GW, Zn, O and H, at 450 eV, in a periodic amorphous cell of about 72 metal atoms, made self-consistent at the one k-point (¼, ¼, ¼). Each run begins with a rough one in PBEsol, which in a charged cell gives a BRMIX warning, as it starts from neutral atoms. Every run is a single point at a structure that r²SCAN relaxed in our DFT code, in a cell that a learned potential had quenched. A defect's structure is a minimum from a search about one site. It needn't be the lowest there, nor its charge the stable one. The cell has one defect for about 100 O, and a uniform background cancels any charge. Its O are matched to the perfect film's by the least movement, which also names any vacant site, and a distance from the defect is from the nearest of that site and its H. r²SCAN and LAK are meta-GGAs, and HSE06 is a screened hybrid. A hyperfine coupling, as ESR or ENDOR sees it, is between the cell's one unpaired electron and a nucleus, with the atoms at rest, scalar relativity and no spin–orbit coupling. It has an isotropic (Fermi contact) part and a dipolar one, and its principal values include both. The core's polarisation is included for O, and left out for the metals. The nuclear g-factors are 5.586 for ¹H, −0.758 for ¹⁷O, 1.231 for ¹¹⁵In, 1.344 for ⁶⁹Ga and 0.350 for ⁶⁷Zn, from PySCF's table. An atom's spin is that within its own sphere, so the atoms' spins add up to less than one, and H's small sphere holds only about 37% of a neutral H atom's. The spread is the share of the atoms over which the spin lies, by the participation ratio of their spins' sizes. The pattern's standard deviation is that in field of all the ESR lines together, resolved splittings included, from the couplings of all the cell's In, Ga and H, taken as those isotopes, over all directions, at a g of 2 and in a much greater field. It isn't one line's width, and where one nucleus gives most of it, ESR may see separate lines. In, Ga and Zn count as bonded to O within 2.65, 2.35 and 2.5 Å, and to H within 2.45, 2.2 and 2.25, and H to O within 1.3. Such a form is almost never the stable one, and many sites have none. Of about 2,100, 99% lay over the mean of the two neighbouring charges in HSE06, and a neutral H atom by 1.7 to 3.2 eV. In eight small radicals in r²SCAN, each element's largest principal values were on average within 3% of those of PySCF with all electrons. In another, whose spin lies in a p orbital of O, r²SCAN's isotropic part there was 50% too large, and HSE06's 4%. At a Zn with spin in its d shell, the core's term that is left out can exceed the isotropic coupling. In six defects' cells in r²SCAN, four k-points moved the largest isotropic coupling by at most 3%, though in three the gap closed, so a larger cell, which wasn't tried, might not hold the electron so. LAK's and HSE06's values are at r²SCAN's structure, and would differ at their own. No second code has repeated a film. Against the largest principal values at ten nuclei, of interstitial Zn in ZnSe, H in CaF₂, muonium in MgO and the radicals ZnH, GaO and InO, HSE06's median miss was 5%, with eight within 30%, which passes our bars of 15% and three quarters. r²SCAN's was 5%, and LAK's 6%. But the only Ga and In among them, in GaO and InO, were 46 and 68% too small in HSE06, 30 and 44% in r²SCAN, and 10 and 12% in LAK. We found no measured coupling of a vacancy, or in a film."], "members": [{"note": "Its form is shallow in r²SCAN, and may ionise in a larger cell."}, {"member": "cell 4, site 79, Ga 26 (3 O)", "note": "Its form is shallow in r²SCAN, and may ionise in a larger cell.", "r²SCAN": 1471.0, "LAK": 1543.0, "HSE06": 1466.0}, {"member": "cell 4, site 84, from a later search, Ga 34 (2 O and 1 H)", "note": "Its form is shallow in r²SCAN, and may ionise in a larger cell. Its form lies over another that a wider search found at its site.", "r²SCAN": 1548.0, "LAK": 1719.0, "HSE06": 1669.0}, {"note": "Its form is shallow in r²SCAN, and may ionise in a larger cell.", "r²SCAN": 4092.0, "LAK": 4352.0, "HSE06": 4215.0}]}]}